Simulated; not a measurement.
{"material": "KTaO₃/Sr₀.₅Pb₀.₅Zr₀.₂₅Ti₀.₇₅O₃ on KTaO₃(001)", "family": "junctions of perovskite oxides", "design": {"substrate": "KTaO3", "face": "001", "first": "KTaO3", "second": "Sr0.5Pb0.5Zr0.25Ti0.75O3"}, "junction": "KTaO₃/Sr₀.₅Pb₀.₅Zr₀.₂₅Ti₀.₇₅O₃ on KTaO₃(001)", "structure": "perovskite", "substrate": "KTaO₃", "face": "(001)", "method": {"program": "dft", "version": "0.2.0 for most permittivities and relaxations of superlattices", "settings": "PAW at 520 eV. Each layer is relaxed in r²SCAN as a strained bulk crystal. Its band edges are those of a dielectric-dependent hybrid, which is PBE0 with its share of exact exchange set once to the inverse of the layer's electronic permittivity in r²SCAN. r²SCAN adds the shifts from a finer k-mesh and from spin–orbit coupling. The potentials at the atoms of an r²SCAN superlattice line up the two layers, whose middles are held while the interfaces relax, and the barriers are the mean of its two interfaces'."}, "check_against_measurements": {"summary": "The barrier for holes was compared with five measured junctions (Schafranek et al., 2011; Treske et al., 2015; Baniecki et al., 2017; Kim et al., 2019; Hoffmann et al., 2026), which are too few for a verdict. Two of the five are photoemission values that their authors think 0.3 and 0.4 eV too small, and two more junctions were left out since laboratories disagree. Its mean error was 0.58 eV in a value, more than the measured values' mean size of 0.34 eV, and 0.43 eV in a change between two junctions, which beats predicting no change (0.73 eV) only through one of the five. Two barriers calculated as 1.1 eV were measured as 0.16 and 0.30 eV, and one calculated as −0.54 eV as 0.15 eV. HSE06, which hadn't been chosen beforehand, did better on the same five, with 0.37 eV in a value and 0.16 eV in a change. The barrier for electrons did worse than predicting no change, with a mean error of 1.2 eV on six junctions, whose values were derived from valence offsets and gaps, or from tunnelling fits that their authors call underestimates (Kim et al., 2017 and 2019; Cho et al., 2021). Alloys and the gaps are unchecked.", "properties": {"barrier for holes": {"bar": "missed, with too few cases, an error in a change of 0.43 eV, against a bar of 0.35 and 0.73 for predicting no change, and an error in a value of 0.58 eV, against a bar of 0.17", "least_change_taken_as_resolved": "0.75 eV"}}, "failed": {"barrier for electrons": "an error in a change of 0.83 eV, against a bar of 0.13 and 0.27 for predicting no change"}}, "warnings": "An alloy is one small ordered cell, the interfaces are undoped, and the atoms don't vibrate. Whether a layer could be grown, or would relax its strain, separate or take another structure, is untested. Each bulk layer keeps a centre of inversion, so a ferroelectric is calculated unpolarised. The superlattice's free planes can polarise. In five junctions with a titanate, barring their moves in the plane changed the r²SCAN line-up by up to 0.05 eV. Relaxed in the DFT code's r²SCAN, eleven alloys' lattice constants lay from 0.1% below to 0.8% above the interpolated ones, so an alloy's strains can be out by that much. Two B cations in equal amounts are in rock-salt order, whose gap may be far from a random alloy's. The layers share an AO plane at one interface and a BO₂ plane at the other, and the barriers are the mean of the two. Those planes leave no charge even where the cations' valences differ, so any electron gas is left out.", "definitions": "The barrier for electrons is the second layer's conduction edge less the first's, and that for holes is the first's valence edge less the second's. Of the four methods, the last is the result, and the only one that the check against measurements speaks of. The substrate only sets the lattice in the plane. Strain is positive under tension, against a lattice that in an alloy is interpolated linearly between calculated ones.", "barriers_from_the_first_layer_into_the_second_eV": {"r²SCAN": {"electrons": -0.163, "holes": -0.678}, "HSE06": {"electrons": -0.004, "holes": -0.952}, "dielectric-dependent hybrid": {"electrons": -0.169, "holes": -1.082}, "that hybrid with spin–orbit coupling": {"electrons": -0.038, "holes": -1.09}}, "calculated_alignment": "between straddling and staggered, as one barrier is under 0.1 eV", "layers": [{"material": "KTaO₃", "is_an_ordered_model_of_an_alloy": false, "strains_along_the_cell_vectors_in_the_plane_percent": [0.0, 0.0], "principal_strains_in_the_plane_percent": [0.0, 0.0], "strain_along_the_growth_percent": -0.0, "mean_bonds_A": {"Ta–O": 1.995}, "mean_B_O_B_angles_degrees": {"in the plane": 180.0, "across the plane": 180.0}, "electronic_permittivity_r2scan": 4.91, "share_of_exact_exchange": 0.204, "orbitals_of_the_edges_r2scan": {"valence": {"O 2p": 1.0}, "conduction": {"Ta 5d": 1.0}}, "gap_eV": {"r²SCAN": 2.626, "HSE06": 3.579, "dielectric-dependent hybrid": 3.922, "that hybrid with spin–orbit coupling": 3.775}, "structure_before_relaxing_A": {"symbols": ["O", "O", "O", "O", "O", "O", "O", "O", "O", "O", "O", "O", "Ta", "Ta", "Ta", "Ta", "K", "K", "K", "K"], "cell": [[5.643, 0.0, 0.0], [0.0, 5.643, 0.0], [0.0, 0.0, 7.98]], "positions": [[1.269675, 1.551825, -0.19951], [4.091175, 1.269675, 0.19951], [1.551825, 4.373325, -0.19951], [4.373325, 4.091175, 0.19951], [0.282136, 0.0, 1.995], [2.539364, 2.8215, 1.995], [1.269675, 1.551825, 4.18951], [4.091175, 1.269675, 3.79049], [1.551825, 4.373325, 4.18951], [4.373325, 4.091175, 3.79049], [-0.282136, 0.0, 5.985], [3.103636, 2.8215, 5.985], [0.0, 0.0, 0.0], [2.8215, 2.8215, 0.0], [0.0, 0.0, 3.99], [2.8215, 2.8215, 3.99], [2.8215, 0.0, 1.995], [0.0, 2.8215, 1.995], [2.8215, 0.0, 5.985], [0.0, 2.8215, 5.985]]}, "structure_after_relaxing_A": {"symbols": ["O", "O", "O", "O", "O", "O", "O", "O", "O", "O", "O", "O", "Ta", "Ta", "Ta", "Ta", "K", "K", "K", "K"], "cell": [[5.643, 0.0, 0.0], [0.0, 5.643, 0.0], [0.0, 0.0, 7.979833]], "positions": [[1.410542, 1.410984, 7.979311], [4.232042, 1.410516, 0.000522], [1.410958, 4.232484, 7.979311], [4.232458, 4.232016, 0.000522], [0.000791, -5.2e-05, 1.994958], [2.820709, 2.821448, 1.994958], [1.410542, 1.410984, 3.990439], [4.232042, 1.410516, 3.989395], [1.410958, 4.232484, 3.990439], [4.232458, 4.232016, 3.989395], [5.642209, 5.2e-05, 5.984875], [2.822291, 2.821552, 5.984875], [0.0, -0.0, 0.0], [2.8215, 2.8215, 0.0], [0.0, -0.0, 3.989917], [2.8215, 2.8215, 3.989917], [2.821659, -0.000217, 1.994958], [-0.000159, 2.821283, 1.994958], [2.821341, 0.000217, 5.984875], [0.000159, 2.821717, 5.984875]]}}, {"material": "Sr₀.₅Pb₀.₅Zr₀.₂₅Ti₀.₇₅O₃", "is_an_ordered_model_of_an_alloy": true, "strains_along_the_cell_vectors_in_the_plane_percent": [0.5, 0.5], "principal_strains_in_the_plane_percent": [0.5, 0.5], "strain_along_the_growth_percent": -0.01, "mean_bonds_A": {"Zr–O": 2.08, "Ti–O": 1.979}, "mean_B_O_B_angles_degrees": {"in the plane": 167.4, "across the plane": 168.6}, "electronic_permittivity_r2scan": 6.11, "share_of_exact_exchange": 0.164, "orbitals_of_the_edges_r2scan": {"valence": {"O 2p": 0.759, "Pb 6s": 0.238}, "conduction": {"Ti 3d": 0.995}}, "gap_eV": {"r²SCAN": 1.784, "HSE06": 2.623, "dielectric-dependent hybrid": 2.671, "that hybrid with spin–orbit coupling": 2.647}, "structure_before_relaxing_A": {"symbols": ["O", "O", "O", "O", "O", "O", "O", "O", "O", "O", "O", "O", "Zr", "Ti", "Ti", "Ti", "Sr", "Pb", "Sr", "Pb"], "cell": [[5.643, 0.0, 0.0], [0.0, 5.643, 0.0], [0.0, 0.0, 7.917335]], "positions": [[1.269675, 1.551825, -0.197929], [4.091175, 1.269675, 0.197929], [1.551825, 4.373325, -0.197929], [4.373325, 4.091175, 0.197929], [0.282157, 0.0, 1.979334], [2.539343, 2.8215, 1.979334], [1.269675, 1.551825, 4.156596], [4.091175, 1.269675, 3.760739], [1.551825, 4.373325, 4.156596], [4.373325, 4.091175, 3.760739], [-0.282157, 0.0, 5.938001], [3.103657, 2.8215, 5.938001], [0.0, 0.0, 0.0], [2.8215, 2.8215, 0.0], [0.0, 0.0, 3.958668], [2.8215, 2.8215, 3.958668], [2.8215, 0.0, 1.979334], [0.0, 2.8215, 1.979334], [2.8215, 0.0, 5.938001], [0.0, 2.8215, 5.938001]]}, "structure_after_relaxing_A": {"symbols": ["O", "O", "O", "O", "O", "O", "O", "O", "O", "O", "O", "O", "Zr", "Ti", "Ti", "Ti", "Sr", "Pb", "Sr", "Pb"], "cell": [[5.643, 0.0, 0.0], [0.0, 5.643, 0.0], [0.012651, -0.031511, 7.940431]], "positions": [[1.298374, 1.599734, 7.750219], [3.975066, 1.245971, 0.082641], [1.680585, 4.365518, 7.85779], [4.357277, 4.011755, 0.190212], [0.197836, 0.054059, 2.060803], [2.639984, 2.763226, 2.008606], [1.44971, 1.365065, 4.137165], [4.240926, 1.400267, 3.881574], [1.414725, 4.211223, 4.058857], [4.205941, 4.246424, 3.803266], [5.457816, -0.085569, 5.879628], [3.015667, 2.848263, 5.931825], [0.0, 0.0, 0.0], [2.8215, 2.8215, 0.0], [0.006326, -0.015755, 3.970216], [2.827826, 2.805745, 3.970216], [2.822105, -0.030874, 2.041761], [0.007097, 2.804738, 2.061521], [2.833546, -0.000637, 5.89867], [0.005555, 2.806751, 5.87891]]}}], "superlattice": {"thicknesses_A": {"KTaO₃": 21.9, "Sr₀.₅Pb₀.₅Zr₀.₂₅Ti₀.₇₅O₃": 25.8}, "atoms_held": [1, 3, 6, 8, 11, 14, 17, 20, 23, 26, 29, 31, 34, 36, 39, 42, 45, 48, 51, 53, 56, 59, 63, 66, 70, 73, 76, 79, 82, 85, 89, 92, 95, 98, 102, 105, 108, 111, 115, 118], "structure_before_relaxing_A": {"symbols": ["O", "O", "O", "O", "O", "O", "O", "O", "O", "O", "O", "O", "O", "O", "O", "O", "O", "O", "O", "O", "O", "O", "O", "O", "O", "O", "O", "O", "O", "O", "O", "O", "O", "Ta", "Ta", "Ta", "Ta", "Ta", "Ta", "Ta", "Ta", "Ta", "Ta", "Ta", "K", "K", "K", "K", "K", "K", "K", "K", "K", "K", "K", "O", "O", "O", "O", "O", "O", "O", "O", "O", "O", "O", "O", "O", "O", "O", "O", "O", "O", "O", "O", "O", "O", "O", "O", "O", "O", "O", "O", "O", "O", "O", "O", "O", "O", "O", "O", "O", "O", "O", "Zr", "Zr", "Zr", "Ti", "Ti", "Ti", "Ti", "Ti", "Ti", "Ti", "Ti", "Ti", "Ti", "Sr", "Sr", "Sr", "Pb", "Pb", "Pb", "Sr", "Sr", "Sr", "Sr", "Pb", "Pb", "Pb"], "cell": [[5.643, 0.0, 0.0], [0.0, 5.643, 0.0], [0.041116, -0.102411, 47.750942]], "positions": [[1.451658, 1.308573, 47.750419], [1.410542, 1.410984, 7.979311], [1.410542, 1.410984, 15.959144], [4.232042, 1.410516, 7.980355], [4.232042, 1.410516, 15.960188], [1.452074, 4.130073, 47.750419], [1.410958, 4.232484, 7.979311], [1.410958, 4.232484, 15.959144], [4.232458, 4.232016, 7.980355], [4.232458, 4.232016, 15.960188], [5.643791, -5.2e-05, 1.994958], [5.643791, -5.2e-05, 9.974791], [5.643791, -5.2e-05, 17.954624], [2.820709, 2.821448, 1.994958], [2.820709, 2.821448, 9.974791], [2.820709, 2.821448, 17.954624], [1.410542, 1.410984, 3.990439], [1.410542, 1.410984, 11.970272], [1.410542, 1.410984, 19.950105], [4.232042, 1.410516, 3.989395], [4.232042, 1.410516, 11.969228], [4.232042, 1.410516, 19.949061], [1.410958, 4.232484, 3.990439], [1.410958, 4.232484, 11.970272], [1.410958, 4.232484, 19.950105], [4.232458, 4.232016, 3.989395], [4.232458, 4.232016, 11.969228], [4.232458, 4.232016, 19.949061], [5.642209, 5.2e-05, 5.984875], [5.642209, 5.2e-05, 13.964708], [2.822291, 2.821552, 5.984875], [2.822291, 2.821552, 13.964708], [2.822291, 2.821552, 21.944541], [-0.0, -0.0, -0.0], [5.643, -0.0, 7.979833], [5.643, -0.0, 15.959666], [2.8215, 2.8215, 7.979833], [2.8215, 2.8215, 15.959666], [5.643, -0.0, 3.989917], [5.643, -0.0, 11.96975], [5.643, -0.0, 19.949583], [2.8215, 2.8215, 3.989917], [2.8215, 2.8215, 11.96975], [2.8215, 2.8215, 19.949583], [2.821659, -0.000217, 1.994958], [2.821659, -0.000217, 9.974791], [2.821659, -0.000217, 17.954624], [5.642841, 2.821283, 1.994958], [5.642841, 2.821283, 9.974791], [5.642841, 2.821283, 17.954624], [2.821341, 0.000217, 5.984875], [2.821341, 0.000217, 13.964708], [5.643159, 2.821717, 5.984875], [5.643159, 2.821717, 13.964708], [5.643159, 2.821717, 21.944541], [1.288886, 1.623367, 23.739436], [1.301537, 1.591856, 31.679867], [1.314188, 1.560345, 39.620298], [3.978229, 1.238093, 24.012289], [3.99088, 1.206582, 31.95272], [4.003531, 1.175071, 39.893151], [3.975066, 1.245971, 0.082641], [1.671097, 4.389151, 23.847007], [1.683748, 4.35764, 31.787438], [1.696399, 4.326129, 39.727869], [4.36044, 4.003877, 24.11986], [4.373091, 3.972366, 32.060291], [4.385742, 3.940855, 40.000722], [4.357277, 4.011755, 0.190212], [0.200999, 0.046181, 25.990451], [0.21365, 0.01467, 33.930882], [0.226301, -0.016841, 41.871313], [2.643147, 2.755348, 25.938254], [2.655798, 2.723837, 33.878685], [2.668449, 2.692326, 41.819116], [1.452873, 1.357187, 28.066813], [1.465524, 1.325676, 36.007244], [1.478175, 1.294165, 43.947675], [4.244089, 1.392389, 27.811222], [4.25674, 1.360878, 35.751653], [4.269391, 1.329367, 43.692084], [1.417888, 4.203345, 27.988505], [1.430539, 4.171834, 35.928936], [1.44319, 4.140323, 43.869367], [4.209104, 4.238546, 27.732914], [4.221755, 4.207035, 35.673345], [4.234406, 4.175524, 43.613776], [5.448328, 5.581064, 21.868845], [5.460979, 5.549553, 29.809276], [5.47363, 5.518042, 37.749707], [5.486281, 5.486531, 45.690138], [3.01883, 2.840385, 29.861473], [3.031481, 2.808874, 37.801904], [3.044132, 2.777363, 45.742335], [5.646163, -0.007878, 23.929648], [5.658814, -0.039389, 31.870079], [5.671465, -0.0709, 39.81051], [2.824663, 2.813622, 23.929648], [2.837314, 2.782111, 31.870079], [2.849965, 2.7506, 39.81051], [2.8215, 2.8215, -0.0], [5.652489, -0.023633, 27.899864], [5.66514, -0.055144, 35.840295], [5.677791, -0.086655, 43.780726], [2.830989, 2.797867, 27.899864], [2.84364, 2.766356, 35.840295], [2.856291, 2.734845, 43.780726], [2.825268, -0.038752, 25.971409], [2.837919, -0.070263, 33.91184], [2.85057, 5.541226, 41.852271], [5.65326, 2.79686, 25.991169], [5.665911, 2.765349, 33.9316], [5.678562, 2.733838, 41.872031], [2.824058, 0.022996, 21.887887], [2.836709, -0.008515, 29.828318], [2.84936, -0.040026, 37.768749], [2.862011, -0.071537, 45.70918], [5.651718, 2.798873, 29.808558], [5.664369, 2.767362, 37.748989], [5.67702, 2.735851, 45.68942]]}, "structure_after_relaxing_A": {"symbols": ["O", "O", "O", "O", "O", "O", "O", "O", "O", "O", "O", "O", "O", "O", "O", "O", "O", "O", "O", "O", "O", "O", "O", "O", "O", "O", "O", "O", "O", "O", "O", "O", "O", "Ta", "Ta", "Ta", "Ta", "Ta", "Ta", "Ta", "Ta", "Ta", "Ta", "Ta", "K", "K", "K", "K", "K", "K", "K", "K", "K", "K", "K", "O", "O", "O", "O", "O", "O", "O", "O", "O", "O", "O", "O", "O", "O", "O", "O", "O", "O", "O", "O", "O", "O", "O", "O", "O", "O", "O", "O", "O", "O", "O", "O", "O", "O", "O", "O", "O", "O", "O", "Zr", "Zr", "Zr", "Ti", "Ti", "Ti", "Ti", "Ti", "Ti", "Ti", "Ti", "Ti", "Ti", "Sr", "Sr", "Sr", "Pb", "Pb", "Pb", "Sr", "Sr", "Sr", "Sr", "Pb", "Pb", "Pb"], "cell": [[5.643, 0.0, 0.0], [0.0, 5.643, 0.0], [0.041116, -0.102411, 47.750942]], "positions": [[1.443695, 1.266554, 47.657178], [1.410542, 1.410984, 7.979311], [1.408275, 1.408046, 15.947671], [4.232042, 1.410516, 7.980355], [4.23413, 1.408208, 15.959302], [1.433931, 4.107222, 47.641118], [1.410958, 4.232484, 7.979311], [1.40865, 4.232478, 15.95144], [4.232458, 4.232016, 7.980355], [4.23426, 4.231815, 15.963469], [5.650173, -0.010393, 1.980589], [5.643791, -5.2e-05, 9.974791], [5.6608, 0.003958, 17.941337], [2.808798, 2.824377, 1.974644], [2.820709, 2.821448, 9.974791], [2.799942, 2.811764, 17.945365], [1.407192, 1.411279, 3.977726], [1.410542, 1.410984, 11.970272], [1.434854, 1.377457, 20.01009], [4.236861, 1.412251, 3.969305], [4.232042, 1.410516, 11.969228], [4.220087, 1.393124, 19.937915], [1.409596, 4.239028, 3.980572], [1.410958, 4.232484, 11.970272], [1.42352, 4.245656, 19.981883], [4.235281, 4.23836, 3.975334], [4.232458, 4.232016, 11.969228], [4.210568, 4.251097, 19.917221], [5.640817, 0.001843, 5.979342], [5.642209, 5.2e-05, 13.964708], [2.823269, 2.821706, 5.978436], [2.822291, 2.821552, 13.964708], [2.888351, 2.834528, 21.905163], [0.020952, 0.077739, 0.035073], [5.643, 0.0, 7.979833], [5.645696, 0.00039, 15.939504], [2.8215, 2.8215, 7.979833], [2.8215, 2.820912, 15.971973], [5.644083, 0.005303, 4.006101], [5.643, 0.0, 11.96975], [5.648969, 0.000151, 19.913701], [2.822303, 2.82776, 3.949374], [2.8215, 2.8215, 11.96975], [2.838556, 2.827699, 19.988318], [2.82286, 0.018444, 1.973133], [2.821659, -0.000217, 9.974791], [2.823852, -0.000433, 17.929226], [5.659127, 2.844317, 1.961812], [5.642841, 2.821283, 9.974791], [5.646729, 2.820262, 17.943507], [2.821628, 0.001612, 5.978361], [2.821341, 0.000217, 13.964708], [5.643005, 2.82315, 5.97794], [5.643159, 2.821717, 13.964708], [5.645047, 2.826302, 22.006535], [1.45658, 1.45581, 23.869303], [1.301537, 1.591856, 31.679867], [1.307658, 1.552634, 39.660588], [4.088814, 1.315883, 24.007353], [3.99088, 1.206582, 31.95272], [3.977942, 1.146953, 39.882101], [4.199866, 1.371711, -0.05127], [1.606871, 4.289139, 23.884228], [1.683748, 4.35764, 31.787438], [1.684635, 4.311869, 39.757464], [4.276785, 4.092319, 24.116253], [4.373091, 3.972366, 32.060291], [4.396904, 3.918964, 39.948971], [4.188534, 4.212679, -0.036948], [0.179563, -0.13564, 26.022528], [0.21365, 0.01467, 33.930882], [0.141288, -0.177093, 41.898378], [2.728063, 2.741188, 25.959113], [2.655798, 2.723837, 33.878685], [2.69201, 2.701051, 41.831551], [1.444813, 1.312333, 28.047247], [1.465524, 1.325676, 36.007244], [1.484348, 1.183787, 43.874638], [4.23235, 1.30358, 27.836493], [4.25674, 1.360878, 35.751653], [4.265103, 1.279233, 43.764678], [1.467881, 4.1695, 28.026003], [1.430539, 4.171834, 35.928936], [1.387212, 4.032937, 43.866207], [4.223784, 4.142138, 27.756095], [4.221755, 4.207035, 35.673345], [4.163086, 4.152075, 43.740676], [5.552448, 5.605075, 21.870571], [5.460377, 5.448158, 29.812807], [5.47363, 5.518042, 37.749707], [5.595045, 5.436241, 45.764253], [3.038621, 2.806647, 29.879914], [3.031481, 2.808874, 37.801904], [2.835506, 2.695927, 45.764293], [5.64328, 0.024715, 23.947804], [5.658814, -0.039389, 31.870079], [5.67067, -0.036721, 39.816874], [2.777985, 2.823432, 24.029697], [2.837314, 2.782111, 31.870079], [2.886679, 2.76986, 39.815183], [2.894386, 2.906219, 0.018308], [5.641451, 0.124701, 27.910017], [5.66514, -0.055144, 35.840295], [5.707092, 0.042153, 43.819384], [2.786427, 2.902187, 27.931565], [2.84364, 2.766356, 35.840295], [2.926101, 2.812449, 43.808379], [2.794631, 0.044987, 25.965044], [2.837919, -0.070263, 33.91184], [2.869761, 5.598539, 41.87675], [5.499876, 2.986816, 25.969971], [5.665911, 2.765349, 33.9316], [5.816312, 2.894257, 41.883569], [2.828753, 0.021343, 22.020446], [2.823655, 0.054252, 29.849119], [2.84936, -0.040026, 37.768749], [2.911543, -0.017111, 45.771159], [5.580602, 2.922973, 29.827573], [5.664369, 2.767362, 37.748989], [5.877729, 2.890626, 45.753752]]}}, "run_times": ["r²SCAN relaxation of a strained layer in the DFT code, 4 runs (20 atoms): 20 to 52 s each on 16 vCPUs (AMD EPYC, Intel Xeon).", "r²SCAN bands and permittivity of a strained layer in the DFT code, 2 runs (20 atoms): 50 to 100 s each on 16 vCPUs (AMD EPYC).", "r²SCAN, HSE06, dielectric-dependent hybrid and spin–orbit levels of a strained layer in the DFT code, 2 runs (20 atoms): 105 to 139 s each on 16 vCPUs (AMD EPYC).", "r²SCAN relaxation of the superlattice (120 atoms): 610 s on 16 vCPUs (Intel Xeon)."]}